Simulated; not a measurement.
{"formula": "V2MoIn", "space_group": "P4/mmm", "property": "electric field gradients and quadrupole couplings", "method": {"name": "r²SCAN", "program": "dft", "known_error": "In our tests on 74 crystals, none a known magnet or with a U, 83 quadrupole couplings lay typically 10% from the measured ones, but small ones can be far off, and in four salts with nearly degenerate d orbitals Fe's Mössbauer splittings were mostly 1.6 to 3 times too large."}, "notes": ["The gradients are for atoms at rest. Vzz is the tensor's principal value of largest size. A coupling is the size of eQVzz/h, for the isotope's tabulated quadrupole moment Q (Stone, IAEA, INDC(NDS)-0833, 2021).", "Spin–orbit coupling is left out, which can move the gradients at and beside In. In our tests it moved some heavy elements' by next to nothing, and Bi's in Bi₂Se₃ by over half.", "The gradients are those of the magnetic state, whose order, uneven filling of the orbitals or slight distortion can give a site a gradient or an asymmetry that the structure's symmetry forbids. Where it makes a site's atoms differ, the largest is given. An NQR line leaves out the hyperfine field of that order, which would split it.", "The remaining notes are on the crystal's structure and ground state.", "r²SCAN can give a metal moments that are too large, or that the real one lacks, and can choose the wrong order."], "caution": "Some of these results are doubtful; see the notes after them.", "structure": {"cell": {"a": 3.226, "c": 6.145}, "sites": [["V", "2g", 0, 0, 0.2144], ["Mo", "1c", 0.5, 0.5, 0], ["In", "1d", 0.5, 0.5, 0.5]], "relaxed_in": "r²SCAN", "starting_structure": "a calculated one from the Alexandria database"}, "values": {"sites": {"V": {"Vzz_1e21_V_per_m2": -0.57, "asymmetry": 0.0, "isotope": "51V", "quadrupole_coupling_size_MHz": 0.716, "highest_NQR_line_MHz": 0.153}, "Mo": {"Vzz_1e21_V_per_m2": 10.8, "asymmetry": 0.0, "isotope": "95Mo", "quadrupole_coupling_size_MHz": 5.72, "highest_NQR_line_MHz": 1.72}, "In": {"Vzz_1e21_V_per_m2": -8.28, "asymmetry": 0.0, "Vzz_axis": "along c (towards a neighbouring Mo)", "isotope": "115In", "quadrupole_coupling_size_MHz": 155, "highest_NQR_line_MHz": 25.8}}}, "ground_state": {"method": "r²SCAN", "program": "dft", "energy_above_hull_meV_per_atom": 67, "magnetic_order": "antiferromagnetic"}, "notes_on_the_results": {"notes": ["By Löwdin's projections, In's p orbital along the axis of Vzz holds 0.96 electrons, and the two across it 0.84 each on average. These counts move charge from anions to cations, so they compare only between sites with like neighbours, and to about 0.03 electron. In our tests an imbalance of under 0.2 electron followed the gradient poorly.", "At V and Mo, a coarser mesh of k-points may change the gradient by up to a quarter, or by 0.04 × 10²¹ V/m² where it is small."]}, "run_times": {"this_property": ["r²SCAN single point with electric field gradients, 2 runs (8 atoms, spin-polarised): 19 s (1,452 k-points) and 39 s (3,240 k-points) on 16 vCPUs.", "r²SCAN single point (8 atoms, 1,734 k-points, spin-polarised): 21 s on 16 vCPUs (AMD EPYC).", "Together these used 21 vCPU-minutes."]}}